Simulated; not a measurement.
{"formula": "La2ON", "space_group": "P-3m1", "property": "optical response and colour of a metal", "method": {"name": "r²SCAN", "program": "dft", "known_error": "In our tests on 21 metals, its reflectance near 633 nm missed the measured one by 4 percentage points in the median, but by 19 to 28 in copper, TiN and AuAl₂, and in an earlier test by 38 in VN."}, "notes": ["The spectrum is that of independent particles, without local fields or spin–orbit coupling. The free electrons' damping isn't calculated, but taken as 0.1 eV. The transitions between bands are smeared by 0.1 eV, and their lifetimes, which would smooth peaks and dips, are left out.", "A reflectance is a flat surface's at normal incidence, and the colour is that of its mirror reflection in daylight. They and ε are means over polarisations. The film is free-standing and has that mean ε, and the sunlight is AM1.5G. The sphere is far smaller than the wavelength, and a value for a range is a mean over photon energy. The dip is the lowest clear local minimum from 390 to 750 nm, and its place is only rough.", "r²SCAN misplaces the f levels of La, so the transitions from or to them are unreliable.", "The lowest plasmon is taken as the first energy at which ε₁ rises through zero with an ε₂ under 2, or under 5 if that zero is sharp. The strongest peak of energy loss can lie far higher."], "structure": {"cell": {"a": 3.613, "c": 6.231}, "sites": [["La", "2d", "1/3", "2/3", 0.2566], ["O", "1a", 0, 0, 0], ["N", "1b", 0, 0, 0.5]], "relaxed_in": "r²SCAN", "starting_structure": "a calculated one from the Alexandria database"}, "values": {"unscreened_plasma_energy_of_free_electrons_eV": 3.35, "least_unscreened_plasma_energy_over_polarisations_eV": 2.74, "polarisation_of_plasmon_and_onset": "along c", "lowest_plasmon_eV": 1.65, "interband_onset_eV": 2.05, "width_of_clear_window_above_plasmon_eV": 0.4, "reflectance_percent": {"450 nm": 19, "550 nm": 20, "633 nm": 22, "650 nm": 23}, "permittivity_at_633_nm": {"ε1": 4.3, "ε2": 5.0}, "dip_in_reflectance": {"wavelength_nm": 480, "reflectance_percent": 18}, "interband_ε2": {"0.5 eV": 0.0, "0.75 eV": 0.15, "1 eV": 0.6, "1.25 eV": 1.7, "1.5 eV": 3.0, "2 eV": 4.4, "3 eV": 2.6, "5 eV": 6.4}, "colour_CIELAB": {"L*": 52, "a*": 2, "b*": 1, "C*": 2}, "sunlight_absorbed_by_an_opaque_piece_percent": 67, "daylight_through_a_10_nm_film_percent": 67, "width_of_hyperbolic_range_eV": 0.65, "absorption_of_a_small_sphere_in_water_um2_per_um3": {"400 to 700 nm": 7.9, "700 to 1350 nm": 13}, "mean_interband_ε2_from_800_to_2500_nm": 1.1}, "ground_state": {"method": "r²SCAN", "program": "dft", "energy_above_hull_meV_per_atom": 91, "magnetic_order": "none"}, "notes_on_the_results": {"notes": ["The free electrons' plasma energy is 3.35 eV (2.7 across c and 4.3 along c). The plasmon is given for light polarised along c, where the crystal conducts best. With the transitions between bands, the lowest plasmon lies at 1.65 eV, where that polarisation's ε₁ rises through zero and ε₂, with the free electrons' part, is 0.85. By axis, the lowest plasmons are: 0.84 eV across c and 1.65 eV along c.", "Up to 8 eV, the mean ε₂ of the transitions between bands has local peaks of 5.3 at 1.9 eV, 9.0 at 4.1 eV, 7.7 at 5.2 eV and 7.9 at 7.0 eV. For light polarised along c, the ε₂ of the transitions between bands first reaches 1 at 2.05 eV. It stays under 1 from the plasmon up to 2.05 eV, which is a clear window of 0.40 eV.", "At 633 nm, by axis, ε is 5.3 + 6.9i across c and 2.4 + 1.1i along c. Depending on the polarisation, it reflects 29% across c and 7% along c, a contrast of 22 points.", "Between 0.5 and 5 eV, a small sphere of it in water absorbs with its most prominent peak at 1.37 eV, where its cross-section for each volume is 35 μm² per μm³ and ε is −3.3 + 1.5i for the polarisation that absorbs most. The sphere's plasmon needs ε₁ near −3.5 and a small ε₂.", "From 0.90 eV to 1.55 eV the crystal is hyperbolic: ε₁ is negative for one polarisation and positive for another, and in both larger in size than ε₂. The loss matters least at 1.09 eV, where ε is 5.2 + 1.3i across c and −8.6 + 2.2i along c. Its lower end is set by the positive ε₁, and just beyond it ε is 1.3 + 1.4i across c. Its upper end is set by the negative ε₁, and just beyond it ε is −0.94 + 0.99i along c.", "The remaining notes are on the crystal's structure and ground state.", "The crystal lies 91 meV per atom above another structure of this formula, one from Alexandria in space group R-3m."]}, "run_times": {"this_property": ["r²SCAN single point with independent-particle optics (4 atoms, 1,029 k-points, 63 bands, k·p interpolation between the k-points): 38 s on 4 vCPUs (Intel Xeon)."]}}